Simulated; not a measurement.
{"formula": "CsNpVBr6", "space_group": "P312", "property": "Bader charges", "method": {"name": "r²SCAN+U (U = 1 eV on Np and 1 eV on V), with Bader's analysis of the density", "program": "our DFT code", "known_error": "In our tests on over 100 crystals, our DFT code's and VASP's mean charges of an element differed by 0.01 e in the median, and by about 0.3 e at most, in perchlorates, where our DFT code's match a calculation with all the electrons."}, "notes": ["A Bader charge is not an oxidation state: in a salt it's usually smaller, and in an alloy it also counts how the atoms share the space.", "Our own script averages the atoms' charges, and gives any maximum of the density on a bond between two like atoms of a non-metal or metalloid to those atoms.", "The values leave out spin–orbit coupling.", "The remaining notes are on the crystal's structure and ground state.", "The ground state's moments on neptunium are the spins alone, without the orbital moments that spin–orbit coupling brings. The real moments on neptunium, and their order, may be quite different, or they may vanish.", "In our tests on five chlorides and bromides, the gap in r²SCAN with a U was up to 1.5 eV too narrow.", "r²SCAN+U can choose the wrong magnetic order, or give one to a crystal that really has none."], "caution": "The crystal's structure or ground state is in some doubt; see the notes after the results.", "structure": {"cell": {"a": 7.151, "c": 8.306}, "sites": [["Cs", "1a", 0, 0, 0], ["Np", "1d", "1/3", "2/3", 0.5], ["V", "1f", "2/3", "1/3", 0.5], ["Br", "6l", 0.3752, 0.0245, 0.3065]], "relaxed_in": "r²SCAN+U (U = 1 eV on Np and 1 eV on V)", "starting_structure": "a calculated one from the Alexandria database"}, "values": {"mean_charges_e": {"Cs": 0.89, "Np": 2.0, "V": 1.37, "Br": -0.71}, "mean_basin_volumes_Å3": {"Cs": 40.3, "Np": 22.3, "V": 12.7, "Br": 40.6}}, "ground_state": {"method": "r²SCAN+U", "program": "our DFT code", "energy_above_hull_meV_per_atom": 50, "magnetic_order": "ferromagnetic", "kind_of_order_is_decided_in_this_method": false}, "notes_on_the_results": {"notes": ["The basins leave out 13% of the cell, where the density is under 0.001 electrons per bohr³.", "The remaining notes are on the crystal's structure and ground state.", "The magnetic order is undecided, since the lowest states are too close to rank with confidence."]}, "run_times": {"this_property": ["Our DFT code, r²SCAN+U single point with Bader charges (9 atoms, 150 k-points, spin-polarised): 2.5 min on 4 vCPUs (Intel Xeon)."]}}